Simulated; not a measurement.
{"defect": "interstitial O", "place": "2.9 Å inside the electrode from interface 1", "stack": "orthorhombic Hf₀.₅Zr₀.₅O₂ between W(001) electrodes", "series": ["Interstitial O, in a stack of orthorhombic Hf₀.₅Zr₀.₅O₂ between W(001) electrodes, by its depth", "Interstitial O inside the electrode, for orthorhombic Hf₀.₅Zr₀.₅O₂ between electrodes, by the electrode"], "model": "The clean cell has 258 atoms and an area of 133 Å², with sides of 11.4 and 11.7 Å. It repeats the electrode and the oxide with no vacuum, so it's a shorted capacitor with two interfaces, whose outer planes of metal are 18.3 Å apart. The electrode is 6 atomic planes of bcc W(001). It's strained by +3.0% and −1.2% in the plane, to fit the oxide, which has r²SCAN's lattice. The oxide has its exact formula, with no further oxygen for the electrode. Its interior is polarised across the layers, from interface 2 towards interface 1, and its planes of Hf and Zr alternate. From interface 1 to 2, its planes of 10 cations have 10, 20, 20, 20, 20, 18 and 12 O atoms before, between and after them. At interface 2 the electrode has drawn O outwards, so that the oxide's outer layers there are rebuilt and have O vacancies of their own. The learned potential PET-MAD annealed its faces from 2200 K, with springs that kept the electrode whole and the layers from mixing. r²SCAN took the lowest of 3 such stacks, tried 14 local disturbances on it (none of the last round lowered it by over 0.06 eV), and relaxed its atoms and period. It is one model, and a real interface has many structures.", "method": "Plane-wave PAW DFT, with waves that fade out about a cutoff of 510 eV and end at 561, a shifted 2×2×1 k-mesh and 0.2 eV of Gaussian smearing, extrapolated to none. The meta-GGA r²SCAN relaxed all the atoms. The screened hybrid HSE06, the meta-GGA LAK and the GGA PBEsol are single points on its structures. Each functional's last run had a search for lower electronic states, and a free spin unless a note says otherwise. A hybrid gives the oxide the widest gap of these, and is the least suited to the metal. The learned potential PET-MAD tried it in 14 voids of this region, and relaxed 23 more starts around the best. r²SCAN relaxed 5 of the resulting forms. Before r²SCAN's lowest form was chosen, another learned potential relaxed 64 distortions of the best so far, and r²SCAN relaxed 3 of the new forms that it gave. The lattice is the clean stack's. Every formation energy includes r²SCAN's step to a 4×4×1 mesh, which is +0.02 eV. The oxide's band edges are its bulk's in the same functional, lined up by the potential at its inner atoms. The cell is neutral, so any charge on the defect comes from the electrodes, whose Fermi level sets it. Every value is for this cell's 7.5 × 10¹³ defects per cm², with no correction to a lone defect. Inside the oxide that density favours smaller charges, lowers a positive defect's levels and raises a negative one's. No value has vibrations or temperature.", "known_errors": "Against 10 measured barriers for electrons, in stacks with stoichiometric interfaces, HSE06 was 1.34 eV off on average (42% of their size), mostly too low. That failed our check, as it did no better between like cases than predicting no change. Against 8 measured barriers for electrons, in stacks with oxidised interfaces, HSE06 was 0.80 eV off on average (25% of their size), mostly too low. That failed our check, as it did no better between like cases than predicting no change. A defect's shift of the barrier had the measured sign in 9 of 9 cases in HSE06, as a median over sites, though 7 of those medians were under 0.1 eV. No formation energy or size of a shift was checked. Where this model's barriers differ from a real gate's, a defect inside the oxide can take another charge there, and its energy differs by about its charge times that. In r²SCAN, doubling the cell's area (at one k-point) lowered the formation energies of charged defects inside the oxide by 0.07 to 0.21 eV in HfO₂ (four cases, averaging 3.5% of their mean size) and by 0.4 to 0.5 eV in SiO₂ (three, 23%). It moved two in amorphous Al₂O₃ by −0.1 and +0.7 eV, the second of which had rebuilt the small cell's glass, and two at an interface by up to 0.06 eV. A harder search, from other random starts, agreed within 0.02 eV in 22 of 23 sampled cases, and lowered one O vacancy in a glass by 1.4 eV (23%). Both used only PET-MAD. Further starts from another learned potential lowered 5 of 50 cases by over 0.1 eV, by a median of 0.4 eV (19%) and up to 4.8, and the method says whether this case had those. No search annealed, so a lower form can still be missed, above all in a glass.", "notes": ["In r²SCAN and PBEsol the oxide's inner atoms hold a little charge at the Fermi level, in the tails of the electrode's states or in states of their own."], "conventions": "A formation energy exchanges atoms with O₂ molecules. Edges and peaks count from the Fermi level, and the near atoms' places from the defect, with z rising through the oxide from interface 1 to 2. The barrier runs from the Fermi level to the oxide's conduction edge. The bands' shift fades towards a far electrode because the two are shorted. The barrier's shift follows that of the bands back to the nearer interface, and a positive one raises the electrode's effective work function.", "formation_energy_eV": {"HSE06": 0.04, "LAK": 0.0, "r²SCAN": -0.39, "PBEsol": -0.59}, "electron_barrier_of_the_clean_interface_eV": {"HSE06": 1.09, "LAK": 0.78, "r²SCAN": 0.76, "PBEsol": 0.59}, "shift_of_that_barrier_eV": {"HSE06": -0.03, "LAK": -0.02, "r²SCAN": -0.01, "PBEsol": -0.01}, "agreement_of_the_functionals": {"formation_energy": "within 0.05 eV of zero in some, with a spread of 0.63 eV, or 247% of its mean size", "shift_of_the_barrier": "within 0.02 eV of zero in some, with a spread of 0.02 eV"}, "relaxed_structure": {"r²SCAN": {"bonds_angstrom": {"O259": {"W55": 1.98, "W29": 2.01, "W51": 2.25, "W45": 2.29, "W41": 2.29, "W44": 2.32}}, "broken_bonds_angstrom": {"W29–W55": 3.99}, "largest_move_of_a_host_atom_angstrom": {"within 5 Å": 0.56, "beyond": 0.15}, "near_atoms_angstrom": {"O259": [0.0, 0.0, 0.0], "W55": [-0.05, -0.01, 1.98], "W29": [-0.01, -0.02, -2.01], "W51": [2.2, 0.45, -0.22], "W45": [-2.23, -0.46, -0.2], "W41": [-0.37, 2.25, -0.22], "W44": [0.31, -2.29, -0.23], "W64": [2.5, -1.88, 1.38], "W56": [-2.58, 1.83, 1.43], "W30": [-2.57, 1.77, -1.77], "W62": [1.87, 2.7, 1.46], "W38": [2.53, -1.82, -1.79], "W59": [-1.92, -2.71, 1.45], "W36": [1.83, 2.66, -1.75], "W33": [-1.86, -2.7, -1.75], "W77": [2.33, 0.36, 2.88], "W70": [0.22, -2.39, 2.95]}}}, "other_minima_without_the_electronic_search": {"r²SCAN": [{"eV_higher": 0.19, "bonded_to": "six W"}, {"eV_higher": 0.23, "bonded_to": "six W"}, {"eV_higher": 0.27, "bonded_to": "five W"}, {"eV_higher": 0.37, "bonded_to": "six W"}]}, "electrons": {"HSE06": {"oxide_edges_nearest_the_defect_in_the_clean_stack_eV": {"valence": -4.48, "conduction": 1.09}, "bader_charges": {"O259": -1.36, "W55": 0.2, "W29": 0.17, "W51": 0.17, "W45": 0.12, "W41": 0.13, "W44": 0.12}, "their_changes_from_the_clean_stack": {"W55": 0.22, "W29": 0.14, "W51": 0.15, "W45": 0.13, "W41": 0.18, "W44": 0.12}, "spin_on_the_near_atoms_muB": 0.0, "shift_of_the_oxide's_bands_eV_by_distance_from_that_interface": {"4 Å": -0.02, "7 Å": -0.02, "9 Å": -0.02, "12 Å": -0.01, "14 Å": -0.01}}, "LAK": {"oxide_edges_nearest_the_defect_in_the_clean_stack_eV": {"valence": -3.8, "conduction": 0.78}, "bader_charges": {"O259": -1.36, "W55": 0.21, "W29": 0.15, "W51": 0.16, "W45": 0.1, "W41": 0.12, "W44": 0.1}, "their_changes_from_the_clean_stack": {"W55": 0.23, "W29": 0.13, "W51": 0.14, "W45": 0.11, "W41": 0.17, "W44": 0.11}, "spin_on_the_near_atoms_muB": 0.02, "shift_of_the_oxide's_bands_eV_by_distance_from_that_interface": {"4 Å": -0.01, "7 Å": -0.01, "9 Å": -0.01, "12 Å": -0.01, "14 Å": 0.0}}, "r²SCAN": {"oxide_edges_nearest_the_defect_in_the_clean_stack_eV": {"valence": -3.69, "conduction": 0.76}, "bader_charges": {"O259": -1.33, "W55": 0.21, "W29": 0.17, "W51": 0.17, "W45": 0.12, "W41": 0.13, "W44": 0.11}, "their_changes_from_the_clean_stack": {"W55": 0.23, "W29": 0.15, "W51": 0.15, "W45": 0.12, "W41": 0.17, "W44": 0.12}, "spin_on_the_near_atoms_muB": 0.0, "shift_of_the_oxide's_bands_eV_by_distance_from_that_interface": {"4 Å": -0.01, "7 Å": -0.01, "9 Å": -0.01, "12 Å": -0.01, "14 Å": 0.0}}, "PBEsol": {"oxide_edges_nearest_the_defect_in_the_clean_stack_eV": {"valence": -3.28, "conduction": 0.59}, "bader_charges": {"O259": -1.28, "W55": 0.21, "W29": 0.19, "W51": 0.17, "W45": 0.13, "W41": 0.14, "W44": 0.12}, "their_changes_from_the_clean_stack": {"W55": 0.23, "W29": 0.17, "W51": 0.16, "W45": 0.14, "W41": 0.17, "W44": 0.12}, "spin_on_the_near_atoms_muB": 0.0, "shift_of_the_oxide's_bands_eV_by_distance_from_that_interface": {"4 Å": 0.0, "7 Å": 0.0, "9 Å": -0.01, "12 Å": 0.0, "14 Å": 0.0}}}, "run_times": ["survey of an interstitial's places with the learned potential PET-MAD (259 atoms): 132 s on 16 vCPUs (AMD EPYC).", "search of the defect's forms with the learned potential PET-MAD (259 atoms): 577 s on 16 vCPUs (AMD EPYC).", "relaxation with r²SCAN, 9 runs (258 to 259 atoms): 137 to 1,256 s each on 16 vCPUs (AMD EPYC, Intel Xeon).", "single point with r²SCAN, 4 runs (258 to 259 atoms): 383 to 902 s each on 32 vCPUs (AMD EPYC, Intel Xeon).", "relaxations with a learned potential, and not DFT (259 atoms): 5 s on one shared H100.", "single point with HSE06 (258 atoms): 244 s on one H100.", "single point with HSE06 (259 atoms): 251 s on one H200.", "single point with LAK, 2 runs (258 to 259 atoms): 1,555 to 2,520 s each on 32 vCPUs (AMD EPYC).", "single point with PBEsol, 2 runs (258 to 259 atoms): 696 to 1,032 s each on 32 vCPUs (AMD EPYC, Intel Xeon)."]}